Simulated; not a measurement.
{"formula": "Na3VSe4", "space_group": "P-43m", "property": "relaxed structure and formation energy", "method": {"name": "r²SCAN+rVV10", "program": "dft"}, "notes": ["A learned potential took the relaxation's first steps, and DFT finished it. No distortion of lower symmetry was looked for, except any that an order of spins or orbitals brings, so the crystal may be unstable against one.", "The hull is built from a list of measured and predicted phases of these elements, in the same method. Most of those were relaxed by a learned potential and then loosely by DFT, which in a few left the potential's cell as it was.", "In our tests the cohesive energies of 22 transition metals missed by 0.4 eV per atom on average, and a compound carries its elements' errors in proportion.", "The formation energy is relative to bcc Na, bcc V and trigonal Se.", "The gap in r²SCAN+rVV10 is typically 20 to 30% too narrow, by our tests."], "structure": {"cell": {"a": 6.999}, "sites": [["Na", "3c", 0, 0.5, 0.5], ["V", "1b", 0.5, 0.5, 0.5], ["Se", "4e", 0.3112, 0.3112, 0.3112]], "relaxed_in": "r²SCAN+rVV10", "before_relaxation": {"source": "a calculated one from the Open Quantum Materials Database", "space_group": "P-43m", "cell": {"a": 7.053}, "sites": [["Na", "3c", 0, 0.5, 0.5], ["V", "1b", 0.5, 0.5, 0.5], ["Se", "4e", 0.3115, 0.3115, 0.3115]]}}, "values": {"formation_energy_eV_per_atom": -0.975, "energy_above_hull_meV_per_atom": 101, "cohesive_energy_eV_per_atom": 3.37, "band_gap_eV": 1.82, "gap_is_direct": false, "least_direct_gap_eV": 1.97, "density_g_per_cm3": 2.11, "volume_Å3_per_atom": 42.86, "magnetic_order": "none", "dimensions_of_bonding": 3, "is_polar": false, "nearest_neighbours_Å": {"V–Se": 2.29, "Na–Se": 2.87}, "neighbours": {"Na": "4 Se at 2.87 Å [NaSe₄, with angles of 81 and 125°]", "V": "4 Se at 2.29 Å [VSe₄ tetrahedron]", "Se": "1 V at 2.29 Å and 3 Na at 2.87 Å"}, "shortest_distances_of_other_pairs_Å": {"Na–V": 3.5}, "lowest_mixture_of_other_formulas": [{"formula": "Na2Se2", "space_group": "P6_3/mmc", "share_of_atoms": 0.5, "formation_energy_eV_per_atom": -0.987, "structure_is_from": "the Materials Project"}, {"formula": "NaVSe2", "space_group": "C2/m", "share_of_atoms": 0.5, "formation_energy_eV_per_atom": -1.148, "structure_is_by_analogy": true}], "energy_above_that_mixture_meV_per_atom": 92}, "notes_on_the_results": {"notes": ["Through its 4 Se, Na shares edges with 2 V, and corners with 8 Na (Na–Se–Na 119°). Through its 4 Se, V shares edges with 6 Na.", "The crystal lies 101 meV per atom above another structure of this formula, one from our own calculations in space group P-42_1c. That structure has a formation energy of −1.077 eV per atom and 24.2 Å³ per atom, and is listed with 16 atoms in its primitive cell. On its own mesh of k-points, that structure's gap is 0.8 eV in r²SCAN+rVV10 (a full calculation, which looks between those k-points, may find it up to 1 eV narrower, or closed).", "No moments survive from a start with parallel spins.", "The band gap is indirect, from M to Γ. The least direct gap lies at M."], "on_the_method": {"known_error": "On compounds with a large volume per atom in our tests, it missed measured formation enthalpies by 0.06 eV per atom and volumes by 1.7% on average. Its competing phases and elements may have used any of our builds. Put on one zero, their energies agreed within 0.13 meV per atom in nine of ten, but about one magnetic run in fifty ended in another state."}}, "run_times": {"relaxation_and_ground_state": ["The learned potential PET-OMat, first guess at the structure, which DFT may not use (8 atoms): 13 s on 4 vCPUs (AMD EPYC).", "r²SCAN+rVV10 single point (8 atoms, 32 k-points, spin-polarised): 12 s on 4 vCPUs (Intel Xeon).", "r²SCAN+rVV10 relaxation, 2 runs (8 atoms): 8 s (32 k-points, 5 steps) and 12 s (108 k-points, 2 steps) on 4 vCPUs.", "r²SCAN+rVV10 single point with band energies, 2 runs (8 atoms, 32 k-points): 5 s (bands at 6 k-points) and 14 s (bands at 19 k-points) on 4 vCPUs.", "Together these used 4.3 vCPU-minutes."]}}